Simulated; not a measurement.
{"formula": "Y2ZnTe", "space_group": "R-3m", "property": "Bader charges", "method": {"name": "r²SCAN+rVV10, with Bader's analysis of the density", "program": "our DFT code", "known_error": "In our tests on over 100 crystals, our DFT code's and VASP's mean charges of an element differed by 0.01 e in the median, and by about 0.3 e at most, in perchlorates, where our DFT code's match a calculation with all the electrons."}, "notes": ["A Bader charge is not an oxidation state: in a salt it's usually smaller, and in an alloy it also counts how the atoms share the space.", "Our own script averages the atoms' charges, and gives any maximum of the density on a bond between two like atoms of a non-metal or metalloid to those atoms.", "Electrons between the atoms, as in an electride, count as an atom's unless the density has a maximum there.", "The values leave out spin–orbit coupling."], "values": {"mean_charges_e": {"Y": 1.61, "Zn": -1.77, "Te": -1.46}, "mean_basin_volumes_Å3": {"Y": 17.7, "Zn": 34.3, "Te": 38.4}}, "structure": {"cell": {"a": 4.074, "c": 22.58}, "sites": [["Y", "6c", 0, 0, 0.2543], ["Zn", "3a", 0, 0, 0], ["Te", "3b", 0, 0, 0.5]], "relaxed_in": "r²SCAN+rVV10", "starting_structure": "a calculated one from the Alexandria database"}, "ground_state": {"method": "r²SCAN+rVV10", "program": "our DFT code", "energy_above_hull_meV_per_atom": 89, "magnetic_order": "none"}, "notes_on_the_results": {"notes": ["The remaining notes are on the crystal's structure and ground state.", "Another structure of this formula, one from Alexandria in space group Cmcm, lies 67 meV per atom below the crystal."]}, "run_times": {"this_property": ["Our DFT code, r²SCAN+rVV10 single point with Bader charges (4 atoms, 2,048 k-points): 41 s on 4 vCPUs (Intel Xeon)."]}}